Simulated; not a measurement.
{"formula": "C7H8O3", "space_group": "P2_1/c", "property": "electric field gradients and quadrupole couplings", "method": {"name": "r²SCAN+rVV10", "program": "dft", "known_error": "In our tests on 74 crystals, 83 quadrupole couplings of various elements lay typically 10% from the measured ones, and within 25% four times in five, though small ones can be far off."}, "notes": ["The gradients are for atoms at rest. Vzz is the tensor's principal value of largest size. A coupling is the size of eQVzz/h, for the isotope's tabulated quadrupole moment Q (Stone, IAEA, INDC(NDS)-0833, 2021). A site's number counts its element's sites in the structure's order.", "Our tests had no ²H. Where water or a CH₃, NH₃ or NH₄ group turns, a measured coupling is an average, and can be far smaller.", "The remaining notes are on the crystal's structure and ground state.", "In a crystal of molecules, the gap in r²SCAN+rVV10 was typically 35 to 45% narrower than by G₀W₀ in our tests."], "caution": "Some of these results are doubtful; see the notes after them.", "structure": {"cell": {"a": 4.969, "b": 23.429, "c": 5.968, "beta": 120.24}, "sites": [["C", "4e", -0.0217, 0.1191, 0.3705], ["C", "4e", 0.0604, 0.6828, 0.0786], ["C", "4e", 0.0691, 0.5898, 0.9209], ["C", "4e", 0.135, 0.6422, 0.7924], ["C", "4e", 0.1704, 0.1738, 0.8597], ["C", "4e", 0.193, 0.0526, 0.7667], ["C", "4e", 0.2168, 0.1989, 0.6811], ["H", "4e", 0.1272, 0.712, 0.2402], ["H", "4e", 0.2044, 0.6066, 0.3233], ["H", "4e", 0.2709, 0.6329, 0.7006], ["H", "4e", 0.2031, 0.1098, 0.3886], ["H", "4e", 0.276, 0.5625, 0.007], ["H", "4e", 0.3214, 0.1718, 0.068], ["H", "4e", 0.354, 0.0144, 0.0933], ["H", "4e", 0.4166, 0.2227, 0.7066], ["O", "4e", 0.1919, 0.0438, 0.9837], ["O", "4e", 0.3049, 0.6783, 0.0149], ["O", "4e", 0.3862, 0.0313, 0.72]], "relaxed_in": "r²SCAN+rVV10", "starting_structure": "a measured one from the Crystallography Open Database"}, "values": {"sites": {"C1": {"Vzz_1e21_V_per_m2": -1.09, "asymmetry": 0.95}, "C2": {"Vzz_1e21_V_per_m2": 3.79, "asymmetry": 0.25}, "C3": {"Vzz_1e21_V_per_m2": -0.79, "asymmetry": 0.67}, "C4": {"Vzz_1e21_V_per_m2": 3.48, "asymmetry": 0.43}, "C5": {"Vzz_1e21_V_per_m2": 2.6, "asymmetry": 0.6}, "C6": {"Vzz_1e21_V_per_m2": 4.17, "asymmetry": 0.82}, "C7": {"Vzz_1e21_V_per_m2": 2.79, "asymmetry": 0.55}, "H1": {"Vzz_1e21_V_per_m2": 2.73, "asymmetry": 0.06, "isotope": "2H", "quadrupole_coupling_size_MHz": 0.189, "highest_NQR_line_MHz": 0.144}, "H2": {"Vzz_1e21_V_per_m2": 2.81, "asymmetry": 0.03, "isotope": "2H", "quadrupole_coupling_size_MHz": 0.194, "highest_NQR_line_MHz": 0.147}, "H3": {"Vzz_1e21_V_per_m2": 2.8, "asymmetry": 0.05, "isotope": "2H", "quadrupole_coupling_size_MHz": 0.193, "highest_NQR_line_MHz": 0.147}, "H4": {"Vzz_1e21_V_per_m2": 2.8, "asymmetry": 0.01, "isotope": "2H", "quadrupole_coupling_size_MHz": 0.194, "highest_NQR_line_MHz": 0.146}, "H5": {"Vzz_1e21_V_per_m2": 2.68, "asymmetry": 0.03, "isotope": "2H", "quadrupole_coupling_size_MHz": 0.185, "highest_NQR_line_MHz": 0.14}, "H6": {"Vzz_1e21_V_per_m2": 2.81, "asymmetry": 0.05, "isotope": "2H", "quadrupole_coupling_size_MHz": 0.194, "highest_NQR_line_MHz": 0.148}, "H7": {"Vzz_1e21_V_per_m2": 2.4, "asymmetry": 0.15, "isotope": "2H", "quadrupole_coupling_size_MHz": 0.166, "highest_NQR_line_MHz": 0.13}, "H8": {"Vzz_1e21_V_per_m2": 2.95, "asymmetry": 0.03, "isotope": "2H", "quadrupole_coupling_size_MHz": 0.204, "highest_NQR_line_MHz": 0.155}, "O1": {"Vzz_1e21_V_per_m2": 12.4, "asymmetry": 0.21, "Vzz_axis": "at 45° to the line to its nearest atom, an H", "isotope": "17O", "quadrupole_coupling_size_MHz": 7.69, "highest_NQR_line_MHz": 2.29}, "O2": {"Vzz_1e21_V_per_m2": -19.8, "asymmetry": 0.71, "Vzz_axis": "at 90° to its shortest bond (to C)", "isotope": "17O", "quadrupole_coupling_size_MHz": 12.3, "highest_NQR_line_MHz": 3.41}, "O3": {"Vzz_1e21_V_per_m2": -13.4, "asymmetry": 0.3, "Vzz_axis": "at 87° to its shortest bond (to C)", "isotope": "17O", "quadrupole_coupling_size_MHz": 8.27, "highest_NQR_line_MHz": 2.44}}}, "ground_state": {"method": "r²SCAN+rVV10", "program": "dft", "energy_above_hull_meV_per_atom": 249, "magnetic_order": "none"}, "notes_on_the_results": {"notes": ["By Löwdin's projections, O1's p orbital along the axis of Vzz holds 1.36 electrons, and the two across it 1.73 each on average; O2's p orbital along the axis of Vzz holds 1.89 electrons, and the two across it 1.41 each on average; O3's p orbital along the axis of Vzz holds 1.81 electrons, and the two across it 1.49 each on average. These counts move charge from anions to cations, so they compare only between sites with like neighbours, and to about 0.03 electron. In our tests such counts followed large changes of a gradient, but not always those of about 10%.", "Where the asymmetry is near 1, Vzz's sign and axis say little.", "The remaining notes are on the crystal's structure and ground state.", "Its volume ends 8% smaller than in the measured structure from which it began. The calculation leaves out thermal and zero-point expansion."]}, "run_times": {"this_property": ["r²SCAN+rVV10 single point with electric field gradients (72 atoms, 70 k-points): 57 s on 16 vCPUs (Intel Xeon).", "r²SCAN+rVV10 single point (72 atoms, 70 k-points): 87 s on 16 vCPUs (Intel Xeon).", "Together these used 38 vCPU-minutes."]}}